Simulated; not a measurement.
{"fragment": "CH3", "formula": "CH3", "covered_by": "(EtCp)*, 2 in the cell, or 1.3 a nm²", "abbreviations": {"EtCp": "ethylcyclopentadienyl, C7H9"}, "face": "Ru(0001)", "about": "Part of a network of reactions for the thermal atomic layer deposition of Ru on itself. The slab was cut from the crystal at rev-vdW-DF2's lattice (a = 2.711, c = 4.276 Å), and is 6.4 Å thick, with its lowest 50% of atoms held. In rev-vdW-DF2's tests of this slab with Cl, CO and an adatom, a finer k-mesh than the energies' moved an energy of adsorption by up to 0.01 eV (0.5%), a wider cell (where the site was the same) by 0.01 eV (0.6%), and more held layers by 0.07 eV (3.3%), where the percentages are of those energies' mean size.", "method": "Plane-wave PAW DFT in our DFT code. rev-vdW-DF2 made the structures and vibrations, from starts that learned potentials proposed, and r²SCAN+rVV10, optB88-vdW and RPBE are single points on those structures. optB88-vdW is close kin to rev-vdW-DF2, so their agreement shows little. RPBE has no dispersion, so it binds large fragments too weakly, to the slab and to each other. A star marks what is adsorbed. Energies are electronic, with no zero-point energy unless they say so. PET-MAD ran with D3 dispersion. The slab is Ru100, with its lowest 50 atoms held, in a cell of 1.59 nm² by 25 Å, with a dipole correction. Its k-mesh is 2×2 shifted for structures and 3×3 shifted for energies, which are extrapolated from a Gaussian smearing of 0.2 eV. Each energy had a search for lower electronic states. rev-vdW-DF2's also tested for a magnet, and the other methods have spin only where it found one. In a bond or a structure the slab's atoms are marked (s) and the layer's (l), and z is from the slab's highest atom under the layer alone. Atoms count as bonded within 1.22 times the sum of their covalent radii plus 0.1 Å, and hollows of different stacking aren't told apart. Wavenumbers are with the slab held still, so by the reduced mass the stretch of a bond to one of its atoms is too low, by up to about half where that atom is much the lighter. The layer is held still too, so the stretch of a heavy atom's bond to one of its light atoms can be several times too low. The layer's copies are spectators, and whatever the equation names is added to them. Every structure has that same count, which stay whole on the slab but are arranged anew, and its energy is taken against the layer alone, as its own search arranged it, which needn't be the lowest way. What is added can squeeze the spectators into the rest of a small cell, which can cost more than on a wide face at this coverage. Only a metal atom that is added, bare or in a complex, may bond to spectators, and not if one of its ligands is their like. Any other bond to one counts as another species, and so as another step. Whether such a layer would form, or last at a process's temperature, isn't tested here.", "the_layer_alone_in_rev-vdW-DF2": {"copies_by_their_bonds": {"C to 1 Ru (×5)": 2}}, "known_errors": ["Against 9 binding energies of H, O and small molecules on Ru, Rh and Ir, derived from measurements, the mean absolute error was 0.33 eV (29% of the mean size) in rev-vdW-DF2, 0.49 (43%) in r²SCAN+rVV10, 0.33 (29%) in optB88-vdW and 0.29 (25%) in RPBE. In rev-vdW-DF2, all of them were too strong. RPBE's error is mostly that of NH₃ and two alkanes, which it binds too weakly or not at all. In rev-vdW-DF2, 7 differences between them of over 0.2 eV (0.61 on average) were 25% off, and 100% had the right sign. So rev-vdW-DF2 missed our pass mark (0.2 eV and 25%, with differences under 50% off and 85% right in sign). Trends between faces are barely tested. No measured case had a halogen, a precursor or a large ligand, or was on Mo or a compound.", "That check is of clean faces. Among spectators only two values were checked, water's binding among O on Ru and CO's barrier to burning among O on Rh (with 0.44 of a layer, against the measured 0.5), and the mean absolute error was 0.18 eV (20% of the mean size) in rev-vdW-DF2, 0.33 (37%) in r²SCAN+rVV10, 0.18 (21%) in optB88-vdW and 0.27 (30%) in RPBE. These are too few for a pass.", "A lower arrangement may exist. A fragment that is no step's reactant has seldom had such a start.", "Of 161 random states and tops on covered faces, a search twice as long from another seed found one lower by over 0.1 eV for 29 (18%), by 1.12 eV at most, and only a higher one for 25. It found one for 1 of the 2 that had none.", "In 14 random cases with no spin in the narrower cells, VASP's r²SCAN+rVV10 gave the saddles' heights over their two ends within 0.008 eV of this program's on average (1.0% of their mean size), and 0.04 eV at worst."], "search": "The learned potential PET-MAD relaxed 73 starts, and then 32 changes to the lowest. Some were set aside, as a spectator broke up (10 starts); it bonded to a spectator (2 starts). Another learned potential relaxed the lowest again. DFT relaxed 4 of the proposed structures.", "reaction": "CH3(g) → CH3*", "its_energy_eV": {"covered": {"rev-vdW-DF2": -2.33, "r²SCAN+rVV10": -2.28, "optB88-vdW": -2.2, "RPBE": -1.64, "range": "0.69 eV, 33% of their mean size (0.13 eV without RPBE)", "signs": "agree"}, "clean": {"rev-vdW-DF2": -2.48, "r²SCAN+rVV10": -2.46, "optB88-vdW": -2.33, "RPBE": -1.78}}, "rise_from_the_clean_face_eV": {"rev-vdW-DF2": 0.16, "r²SCAN+rVV10": 0.18, "optB88-vdW": 0.14, "RPBE": 0.14, "range": "0.04 eV, 26% of their mean size (0.04 eV without RPBE)", "signs": "agree"}, "in_rev-vdW-DF2": {"bonded": "C to 3 Ru", "bonded_on_the_clean_face": "C to 3 Ru", "bonds_to_the_slab_Å": {"C1–Ru(s)": [2.29, 2.29, 2.3]}, "own_bonds_Å": {"C1–H2": 1.13, "C1–H3": 1.12, "C1–H4": 1.12}, "bader_charge_e": -0.32, "bader_charges_e": {"C1": -0.41, "H2": 0.03, "H3": 0.03, "H4": 0.03}, "work_function_eV": {"the_layer_alone": 4.08, "with_it": 3.94}, "wavenumbers_cm-1": "223 230 364 433 459 464 1158 1275 1287 2688 2740 2766", "to_the_nearest_spectators_Å": ["H3–H(l) 3.36", "H4–H(l) 3.89"], "structure_Å": "C1 0.00 0.00 1.62; H2 0.91 0.52 2.03; H3 -0.88 0.52 2.07; H4 0.01 -1.04 2.05; Ru(s) -0.01 -1.55 -0.07; Ru(s) -1.34 0.77 -0.07; Ru(s) 1.34 0.78 -0.08; H(l) -4.02 1.63 2.57; H(l) -2.00 -4.37 2.22"}, "notes": ["Some of the clean face's values are from a cell of another width."], "run_times": ["a search for a fragment's layers with the learned potential PET-MAD (244 atoms): 4,527 s on 16 vCPUs (AMD EPYC).", "anneals by molecular dynamics, and relaxations with a learned potential, and not DFT (132 atoms): 118 s on one shared H100.", "relaxations with a learned potential, and not DFT, 2 runs (132 to 136 atoms): 2 to 3 s each on one shared H100.", "rev-vdW-DF2 relaxation of a slab in our DFT code, 8 runs (132 to 136 atoms): 571 to 1,751 s each on 16 vCPUs (AMD EPYC, Intel Xeon).", "rev-vdW-DF2 single point on a slab in our DFT code, with a search for lower electronic states, 4 runs (132 to 136 atoms): 70 to 864 s each on 16 vCPUs (AMD EPYC, Intel Xeon).", "a search for a fragment's poses with the learned potential PET-MAD (104 atoms): 128 s on 16 vCPUs (AMD EPYC).", "a search for a fragment's poses among spectators with the learned potential PET-MAD (136 atoms): 587 s on 16 vCPUs (Intel Xeon).", "r²SCAN+rVV10 single point on a slab in our DFT code, with a search for lower electronic states, 2 runs (132 to 136 atoms): 1,128 to 1,544 s each on 16 vCPUs (Intel Xeon).", "optB88-vdW single point on a slab in our DFT code, with a search for lower electronic states, 2 runs (132 to 136 atoms): 138 to 393 s each on 16 vCPUs (AMD EPYC, Intel Xeon).", "RPBE single point on a slab in our DFT code, with a search for lower electronic states, 2 runs (132 to 136 atoms): 128 to 130 s each on 16 vCPUs (AMD EPYC, Intel Xeon).", "rev-vdW-DF2 force constants of an adsorbate by finite differences in our DFT code (136 atoms): 1,152 s on 16 vCPUs (AMD EPYC)."]}